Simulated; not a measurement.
{"formula": "MnC2O4·2H2O", "space_group": "C2/c", "property": "infrared spectrum", "method": {"name": "r²SCAN+U+rVV10 (U = 1.7 eV on Mn), from the harmonic vibrations at Γ and the Born charges, with those charges from Berry phases, and with the electronic permittivity in HSE06", "program": "dft", "known_error": "In our tests of r²SCAN on 200 measured infrared and Raman lines of 41 crystals, half of the frequencies were within 1.6% and nine in ten within 7%, soft ones worst, but no intensity was compared with a measurement; none of those tests was on a magnet."}, "notes": ["In our tests HSE06's electronic permittivity was 5% below the measured one in MnO, and 7 to 25% below PBEsol+U's in four oxides.", "By symmetry, the optical modes are 19Ag + 20Bg, seen in Raman spectra alone; and 18Au + 18Bu, seen in infrared spectra alone.", "Only a few kinds of bond are examined in naming a mode's motion, so it may also stretch others.", "The magnetic order has less symmetry than the atoms, and the modes are averaged over its domains, so any splitting that it causes is left out.", "The lines are at their harmonic, transverse frequencies. Stability away from Γ wasn't calculated. Intensities are areas, averaged over directions and for a mole of the formula as it's written. A relative one has the largest as 100, and is null where symmetry forbids the line. Brackets give the direction of the field that is absorbed. Only the main shares of the kinetic energy are given.", "Harmonic stretches of bonds to H lie several per cent above the real ones.", "The remaining notes are on the crystal's structure and ground state.", "In our tests on oxides of divalent Mn or Ni, the gap in r²SCAN with a U was mostly too narrow, by up to 1.8 eV.", "r²SCAN+U+rVV10 can choose the wrong magnetic order, or give one to a crystal that really has none."], "values": {"infrared_active_lines": 36, "strongest_line_cm-1": 3497, "its_intensity_km_per_mol": 2728, "total_intensity_km_per_mol": 10589, "highest_polar_longitudinal_frequency_cm-1": 3577, "lines": [{"frequency_cm-1": 60, "symmetry": "Ag", "relative_intensity": null, "raman_active": true, "kinetic_energy": "O 42%, Mn 41%, C 17%", "motion": "shifts C₂O₄ groups"}, {"frequency_cm-1": 77, "symmetry": "Bg", "relative_intensity": null, "raman_active": true, "kinetic_energy": "Mn 51%, O 39%"}, {"frequency_cm-1": 82, "symmetry": "Bg", "relative_intensity": null, "raman_active": true, "kinetic_energy": "Mn 45%, O 42%"}, {"frequency_cm-1": 103, "symmetry": "Au (∥ b)", "relative_intensity": 0, "raman_active": false, "kinetic_energy": "O 88%", "motion": "turns C₂O₄ groups"}, {"frequency_cm-1": 131, "symmetry": "Bu (⊥ b)", "relative_intensity": 2, "raman_active": false, "kinetic_energy": "O 45%, Mn 40%"}, {"frequency_cm-1": 143, "symmetry": "Ag", "relative_intensity": null, "raman_active": true, "kinetic_energy": "O 92%", "motion": "shifts H₂O groups"}, {"frequency_cm-1": 143, "symmetry": "Bg", "relative_intensity": null, "raman_active": true, "kinetic_energy": "O 75%"}, {"frequency_cm-1": 150, "symmetry": "Ag", "relative_intensity": null, "raman_active": true, "kinetic_energy": "O 88%", "motion": "shifts H₂O groups"}, {"frequency_cm-1": 155, "symmetry": "Au (∥ b)", "relative_intensity": 0, "raman_active": false, "kinetic_energy": "O 82%", "motion": "shifts H₂O groups"}, {"frequency_cm-1": 164, "symmetry": "Bu (⊥ b)", "relative_intensity": 0, "raman_active": false, "kinetic_energy": "O 97%", "motion": "turns C₂O₄ groups"}, {"frequency_cm-1": 171, "symmetry": "Ag", "relative_intensity": null, "raman_active": true, "kinetic_energy": "O 97%", "motion": "bends C₂O₄ groups"}, {"frequency_cm-1": 175, "symmetry": "Au (∥ b)", "relative_intensity": 0, "raman_active": false, "kinetic_energy": "O 96%", "motion": "bends C₂O₄ groups"}, {"frequency_cm-1": 177, "symmetry": "Bg", "relative_intensity": null, "raman_active": true, "kinetic_energy": "O 58%, Mn 30%"}, {"frequency_cm-1": 182, "symmetry": "Bu (⊥ b)", "relative_intensity": 2, "raman_active": false, "kinetic_energy": "Mn 65%, O 25%"}, {"frequency_cm-1": 183, "symmetry": "Bg", "relative_intensity": null, "raman_active": true, "kinetic_energy": "O 63%, Mn 24%"}, {"frequency_cm-1": 189, "symmetry": "Au (∥ b)", "relative_intensity": 0, "raman_active": false, "kinetic_energy": "O 79%, H 16%", "motion": "shifts H₂O groups"}, {"frequency_cm-1": 202, "symmetry": "Ag", "relative_intensity": null, "raman_active": true, "kinetic_energy": "O 81%", "motion": "shifts H₂O groups"}, {"frequency_cm-1": 220, "symmetry": "Bu (⊥ b)", "relative_intensity": 0, "raman_active": false, "kinetic_energy": "O 92%", "motion": "shifts H₂O groups"}, {"frequency_cm-1": 222, "symmetry": "Bg", "relative_intensity": null, "raman_active": true, "kinetic_energy": "O 90%", "motion": "shifts H₂O groups"}, {"frequency_cm-1": 247, "symmetry": "Bg", "relative_intensity": null, "raman_active": true, "kinetic_energy": "O 79%", "motion": "shifts H₂O groups"}, {"frequency_cm-1": 252, "symmetry": "Bu (⊥ b)", "relative_intensity": 0, "raman_active": false, "kinetic_energy": "O 89%", "motion": "turns C₂O₄ groups"}, {"frequency_cm-1": 254, "symmetry": "Bg", "relative_intensity": null, "raman_active": true, "kinetic_energy": "O 85%", "motion": "turns C₂O₄ groups"}, {"frequency_cm-1": 265, "symmetry": "Bu (⊥ b)", "relative_intensity": 10, "raman_active": false, "kinetic_energy": "O 78%", "motion": "shifts H₂O groups"}, {"frequency_cm-1": 277, "symmetry": "Ag", "relative_intensity": null, "raman_active": true, "kinetic_energy": "O 79%", "motion": "shifts H₂O groups"}, {"frequency_cm-1": 293, "symmetry": "Au (∥ b)", "relative_intensity": 8, "raman_active": false, "kinetic_energy": "Mn 45%, O 45%", "motion": "stretches Mn–O"}, {"frequency_cm-1": 296, "symmetry": "Au (∥ b)", "relative_intensity": 3, "raman_active": false, "kinetic_energy": "O 85%", "motion": "shifts H₂O groups"}, {"frequency_cm-1": 300, "symmetry": "Ag", "relative_intensity": null, "raman_active": true, "kinetic_energy": "O 50%, Mn 39%", "motion": "stretches Mn–O"}, {"frequency_cm-1": 333, "symmetry": "Bu (⊥ b)", "relative_intensity": 4, "raman_active": false, "kinetic_energy": "O 66%, Mn 28%", "motion": "shifts H₂O groups"}, {"frequency_cm-1": 334, "symmetry": "Bg", "relative_intensity": null, "raman_active": true, "kinetic_energy": "O 66%, Mn 29%", "motion": "shifts H₂O groups"}, {"frequency_cm-1": 421, "symmetry": "Ag", "relative_intensity": null, "raman_active": true, "kinetic_energy": "O 94%", "motion": "bends C₂O₄ groups"}, {"frequency_cm-1": 423, "symmetry": "Au (∥ b)", "relative_intensity": 2, "raman_active": false, "kinetic_energy": "O 96%", "motion": "bends C₂O₄ groups"}, {"frequency_cm-1": 477, "symmetry": "Bu (⊥ b)", "relative_intensity": 5, "raman_active": false, "kinetic_energy": "C 65%, O 28%", "motion": "bends C₂O₄ groups"}, {"frequency_cm-1": 479, "symmetry": "Bg", "relative_intensity": null, "raman_active": true, "kinetic_energy": "C 65%, O 30%", "motion": "bends C₂O₄ groups"}, {"frequency_cm-1": 491, "symmetry": "Bu (⊥ b)", "relative_intensity": 22, "raman_active": false, "kinetic_energy": "H 82%", "motion": "turns H₂O groups"}, {"frequency_cm-1": 520, "symmetry": "Bg", "relative_intensity": null, "raman_active": true, "kinetic_energy": "H 85%", "motion": "turns H₂O groups"}, {"frequency_cm-1": 520, "symmetry": "Ag", "relative_intensity": null, "raman_active": true, "kinetic_energy": "O 87%", "motion": "bends C₂O₄ groups"}, {"frequency_cm-1": 523, "symmetry": "Au (∥ b)", "relative_intensity": 0, "raman_active": false, "kinetic_energy": "O 84%", "motion": "bends C₂O₄ groups"}, {"frequency_cm-1": 598, "symmetry": "Au (∥ b)", "relative_intensity": 2, "raman_active": false, "kinetic_energy": "H 81%, O 16%", "motion": "turns H₂O groups"}, {"frequency_cm-1": 600, "symmetry": "Bu (⊥ b)", "relative_intensity": 0, "raman_active": false, "kinetic_energy": "O 84%, C 16%", "motion": "bends C₂O₄ groups"}, {"frequency_cm-1": 600, "symmetry": "Bg", "relative_intensity": null, "raman_active": true, "kinetic_energy": "O 84%, C 16%", "motion": "bends C₂O₄ groups"}, {"frequency_cm-1": 602, "symmetry": "Ag", "relative_intensity": null, "raman_active": true, "kinetic_energy": "H 84%", "motion": "turns H₂O groups"}, {"frequency_cm-1": 742, "symmetry": "Au (∥ b)", "relative_intensity": 13, "raman_active": false, "kinetic_energy": "H 94%", "motion": "turns H₂O groups"}, {"frequency_cm-1": 743, "symmetry": "Ag", "relative_intensity": null, "raman_active": true, "kinetic_energy": "H 94%", "motion": "turns H₂O groups"}, {"frequency_cm-1": 766, "symmetry": "Bu (⊥ b)", "relative_intensity": 10, "raman_active": false, "kinetic_energy": "O 44%, H 40%", "motion": "bends C₂O₄ groups"}, {"frequency_cm-1": 785, "symmetry": "Bg", "relative_intensity": null, "raman_active": true, "kinetic_energy": "H 47%, O 40%"}, {"frequency_cm-1": 826, "symmetry": "Bu (⊥ b)", "relative_intensity": 6, "raman_active": false, "kinetic_energy": "H 62%, O 29%", "motion": "turns H₂O groups"}, {"frequency_cm-1": 828, "symmetry": "Bg", "relative_intensity": null, "raman_active": true, "kinetic_energy": "H 55%, O 35%", "motion": "turns H₂O groups"}, {"frequency_cm-1": 840, "symmetry": "Ag", "relative_intensity": null, "raman_active": true, "kinetic_energy": "C 74%, H 18%", "motion": "bends C₂O₄ groups"}, {"frequency_cm-1": 842, "symmetry": "Au (∥ b)", "relative_intensity": 0, "raman_active": false, "kinetic_energy": "C 67%, H 23%", "motion": "bends C₂O₄ groups"}, {"frequency_cm-1": 848, "symmetry": "Bu (⊥ b)", "relative_intensity": 7, "raman_active": false, "kinetic_energy": "H 90%", "motion": "turns H₂O groups"}, {"frequency_cm-1": 856, "symmetry": "Au (∥ b)", "relative_intensity": 0, "raman_active": false, "kinetic_energy": "H 66%, C 25%", "motion": "turns H₂O groups"}, {"frequency_cm-1": 863, "symmetry": "Bg", "relative_intensity": null, "raman_active": true, "kinetic_energy": "H 89%", "motion": "turns H₂O groups"}, {"frequency_cm-1": 879, "symmetry": "Ag", "relative_intensity": null, "raman_active": true, "kinetic_energy": "H 64%, C 19%, O 17%", "motion": "turns H₂O groups"}, {"frequency_cm-1": 919, "symmetry": "Au (∥ b)", "relative_intensity": 0, "raman_active": false, "kinetic_energy": "O 66%, C 22%", "motion": "stretches C–C"}, {"frequency_cm-1": 920, "symmetry": "Ag", "relative_intensity": null, "raman_active": true, "kinetic_energy": "O 61%, C 22%, H 17%", "motion": "stretches C–C"}, {"frequency_cm-1": 1342, "symmetry": "Bu (⊥ b)", "relative_intensity": 15, "raman_active": false, "kinetic_energy": "O 56%, C 44%", "motion": "stretches C–O symmetrically"}, {"frequency_cm-1": 1357, "symmetry": "Bg", "relative_intensity": null, "raman_active": true, "kinetic_energy": "O 55%, C 45%", "motion": "stretches C–O symmetrically"}, {"frequency_cm-1": 1459, "symmetry": "Ag", "relative_intensity": null, "raman_active": true, "kinetic_energy": "C 63%, O 37%", "motion": "stretches C–O symmetrically"}, {"frequency_cm-1": 1459, "symmetry": "Au (∥ b)", "relative_intensity": 0, "raman_active": false, "kinetic_energy": "C 63%, O 37%", "motion": "stretches C–O symmetrically"}, {"frequency_cm-1": 1559, "symmetry": "Bu (⊥ b)", "relative_intensity": 1, "raman_active": false, "kinetic_energy": "H 72%, C 18%", "motion": "bends H₂O groups"}, {"frequency_cm-1": 1567, "symmetry": "Bg", "relative_intensity": null, "raman_active": true, "kinetic_energy": "H 76%", "motion": "bends H₂O groups"}, {"frequency_cm-1": 1598, "symmetry": "Ag", "relative_intensity": null, "raman_active": true, "kinetic_energy": "H 91%", "motion": "bends H₂O groups"}, {"frequency_cm-1": 1610, "symmetry": "Au (∥ b)", "relative_intensity": 21, "raman_active": false, "kinetic_energy": "H 55%, C 29%, O 16%", "motion": "bends H₂O groups"}, {"frequency_cm-1": 1629, "symmetry": "Ag", "relative_intensity": null, "raman_active": true, "kinetic_energy": "C 68%, O 29%", "motion": "stretches C–O antisymmetrically"}, {"frequency_cm-1": 1642, "symmetry": "Au (∥ b)", "relative_intensity": 73, "raman_active": false, "kinetic_energy": "C 41%, H 39%, O 20%", "motion": "stretches C–O antisymmetrically"}, {"frequency_cm-1": 1653, "symmetry": "Bg", "relative_intensity": null, "raman_active": true, "kinetic_energy": "C 61%, O 20%, H 18%", "motion": "stretches C–O antisymmetrically"}, {"frequency_cm-1": 1659, "symmetry": "Bu (⊥ b)", "relative_intensity": 0, "raman_active": false, "kinetic_energy": "C 58%, H 22%, O 20%", "motion": "stretches C–O antisymmetrically"}, {"frequency_cm-1": 3410, "symmetry": "Bu (⊥ b)", "relative_intensity": 60, "raman_active": false, "kinetic_energy": "H 95%", "motion": "stretches O–H"}, {"frequency_cm-1": 3413, "symmetry": "Ag", "relative_intensity": null, "raman_active": true, "kinetic_energy": "H 95%", "motion": "stretches O–H"}, {"frequency_cm-1": 3415, "symmetry": "Bg", "relative_intensity": null, "raman_active": true, "kinetic_energy": "H 95%", "motion": "stretches O–H"}, {"frequency_cm-1": 3441, "symmetry": "Au (∥ b)", "relative_intensity": 0, "raman_active": false, "kinetic_energy": "H 94%", "motion": "stretches O–H"}, {"frequency_cm-1": 3494, "symmetry": "Ag", "relative_intensity": null, "raman_active": true, "kinetic_energy": "H 93%", "motion": "stretches O–H"}, {"frequency_cm-1": 3497, "symmetry": "Bu (⊥ b)", "relative_intensity": 100, "raman_active": false, "kinetic_energy": "H 93%", "motion": "stretches O–H"}, {"frequency_cm-1": 3507, "symmetry": "Au (∥ b)", "relative_intensity": 20, "raman_active": false, "kinetic_energy": "H 94%", "motion": "stretches O–H"}, {"frequency_cm-1": 3507, "symmetry": "Bg", "relative_intensity": null, "raman_active": true, "kinetic_energy": "H 93%", "motion": "stretches O–H"}]}, "structure": {"cell": {"a": 11.062, "b": 5.664, "c": 9.366, "beta": 124.23}, "sites": [["Mn", "4e", 0, 0.0549, 0.25], ["H", "8f", 0.1774, 0.1636, 0.1474], ["H", "8f", 0.2236, 0.3822, 0.6508], ["C", "8f", 0.0513, 0.444, 0.8503], ["O", "8f", 0.0884, 0.3589, 0.4245], ["O", "8f", 0.0892, 0.2464, 0.9229], ["O", "8f", 0.1929, 0.0577, 0.2388]], "relaxed_in": "r²SCAN+U+rVV10 (U = 1.7 eV on Mn)", "starting_structure": "a measured one from the Crystallography Open Database"}, "ground_state": {"method": "r²SCAN+U+rVV10", "program": "dft", "energy_above_hull_meV_per_atom": 49, "magnetic_order": "antiferromagnetic"}, "notes_on_the_results": {"notes": ["The Born charges, as means over directions and each element's atoms, are 2.36 for Mn, 0.62 for H, 1.53 for C and −1.31 for O. A line's dipole needn't follow from the mean Born charges, since their principal values run from 1.69 to 3.17 for Mn, from 0.28 to 1.20 for H, from 0.46 to 2.95 for C and from −2.42 to −0.55 for O.", "The remaining notes are on the crystal's structure and ground state.", "Its volume ends 7% smaller than in the measured structure from which it began. The calculation leaves out thermal and zero-point expansion."]}, "run_times": {"this_property": ["r²SCAN+U+rVV10 finite-difference Γ-point phonons with their ground state (52 atoms, 36 k-points, spin-polarised): 29 min on 16 vCPUs (AMD EPYC).", "r²SCAN+U+rVV10 single point with Berry-phase polarisation, 79 runs (52 atoms, 60 k-points, spin-polarised): 15 to 88 s each on 16 vCPUs, summing to 67 min.", "HSE06 single point (52 atoms, 12 k-points, spin-polarised): 39 s on 16 vCPUs (AMD EPYC).", "HSE06 DFPT permittivity and Born charges with their ground state (52 atoms, 12 k-points, further k-points of its own for the field's response, spin-polarised): 7.1 min on 32 vCPUs (AMD EPYC).", "Together these used 29 vCPU-hours."]}}